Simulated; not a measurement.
{"property": "capture of carriers at a defect's level", "host": "wurtzite ZnO", "formula": "ZnO", "space_group": "P6_3mc", "defect": "Li on a site of Zn next to Na on a site of Zn", "symbol": "Li_Zn–Na_Zn", "level": "(-1/-2)", "series": ["Capture at the levels of Li_Zn–Na_Zn in wurtzite ZnO", "Capture at the (-1/-2) level of Li_Zn in wurtzite ZnO, alone and with a neighbouring defect", "Capture at the (-1/-2) level of Na_Zn in wurtzite ZnO, alone and with a neighbouring defect"], "method": "Every value is calculated by DFT, and not measured, in our plane-wave PAW DFT code. Each is under its method's name: the screened hybrid HSE06; DD-r²SCAN, which is r²SCAN with a share of 1/ε∞ = 0.229 of unscreened exact exchange; the middle-range hybrid HISS; or plain r²SCAN, whose gap is too narrow. The cell has 140 sites, on r²SCAN's lattice, with one mean-value k-point and smooth cutoffs centred on 510 eV (HSE06 and HISS) and 540 eV (DD-r²SCAN and r²SCAN). Each charge's start came from a search of many sites, shapes and spins in r²SCAN and HSE06, on an earlier build. HSE06 relaxed those starts. To find two states that a downhill path joins, one charge's structure is then given the other charge and relaxed. Each method relaxed both states at those spins, and followed each along the line through the minima, with closed shells kept unpolarised. Lower electronic states were searched for at both minima's structures, and not at the other points. The points take a looser SCF tolerance than the default, which moved a test's energy by under 0.2 meV. Where the carrier leaves its orbital on the defect, the difference of the two curves is extended as a straight line. Levels have Kumagai and Oba's correction (Phys. Rev. B 89, 195205), and count from that method's own band edges. The ions beyond the cell are added, as a second vibration that a point charge displaces, to the relaxation energies, Huang–Rhys factors, light, barriers and cross-sections. Cross-sections follow Alkauskas, Yan and Van de Walle (Phys. Rev. B 90, 075202), on each method's anharmonic curves. All take HSE06's electron–phonon coupling with the bands within 26 meV of the edge, uncorrected for the cell's charge, and a point charge's Sommerfeld factor at HSE06's harmonic mean mass. That analysis is by our own code. There is no spin–orbit coupling, dispersion term, vibrational entropy or narrowing of the gap by vibrations.", "lab_check": {"result": "This kind missed most of the marks that were set before it was compared with measurements. Only its levels passed. The figures are HSE06's, mostly for Si, Ge and GaN, and no gate oxide or silicon nitride was checked.", "levels": "Passed in HSE06 and DD-r²SCAN, and missed in the other two. 55 of 57 were found, and missed by 0.13 eV on average (10% of the gap), and by up to 0.67. DD-r²SCAN's missed by 0.13, HISS's by 0.18 and r²SCAN's by 0.28. Differences within a host missed by 0.14 eV, which is 90% of their mean size, though those over 0.2 eV had the right sign in 93% of pairs. The only three in oxides (Ga₂O₃ and ZnO) were all about 0.4 eV too shallow (34 to 71% of their depth). HSE06's gaps of GaN and AlN are 8% too narrow, and the other hybrids' 5 to 16% too wide. Oxides' gaps may be further off.", "relaxation_energies": "Missed. 20 were too large by 0.17 eV on average (53% of the measured mean), as an offset and not a factor, and the other hybrids' were larger still. In GaN about 0.07 eV of that comes from how the measured ones are defined. Changes within a host were good to 28%, and those over 0.1 eV had the right sign in 96% of pairs. Ten phonon energies were 37% too low, largely as they leave out the ions beyond the cell.", "light": "Missed. All 16 energies were too low, by 0.45 eV on average (17%; DD-r²SCAN's missed by 12% and HISS's by 11%) and by up to 1.3 in ZnO, though changes over 0.2 eV within a host all had the right sign. Ten widths in GaN were within 11% on average, but their order was unreliable.", "cross_sections": "Missed badly. 30 of 44 got a value. The 16 that release under three times their relaxation energy were off by a median factor of 10, and by up to 10⁵. The other 14 were off by a median factor of about 6,000, and by up to 10¹⁰ or more, nearly all too low, as were all 7 at attractive centres.", "barriers": "Missed. The cross-sections' own had a value for only 11, which missed by 0.02 eV on average, or as much as their size. Of the 16 classical barriers on the curves, 8 were under 0.1 eV, and the rest were 0.12 to 2.3 eV. So a high barrier or a small cross-section here doesn't show that the real capture is slow."}, "known_error": "A random sample, of 69 levels of 25 defects, was repeated in HSE06 in a cell about twice as large, at one k-point. In gaps over 2 eV the levels moved by 0.3% of the gap on average, the relaxation energies by 1.5% of their mean and the barriers by 5% of theirs. In narrower gaps those were 1.3%, 7% and 27%, the last mostly in a few cases. Cross-sections typically moved under twofold, but at worst by over 10⁵ (in Ge). By the later, fuller set of those repeats, about one in nine distances between the minima, and one in seven Huang–Rhys factors, moved by 10% or more. Searching 26 crossings in all coordinates changed their barriers by about 20% of their mean, and lowered 5 by over 0.1 eV. In a small cell, VASP's HSE06 repeated 172 sums of the two relaxation energies to 0.3% of their mean in the wider gaps, and to 0.5% in the narrower. In one more it ended in another electronic state, and was 55% higher. A barrier that rests on an extended curve is rough. Searching 61 defects again, with three times the random moves, found a lower state at 7 of their 183 stable charges (4%).", "definitions": "Q is the mass-weighted distance along the straight line from the higher charge's minimum (x = 0) to the lower's (x = 1). A charge's relaxation energy is its energy at the other's structure above its own minimum. Its phonon energy is from the cell's curvature along Q about that minimum, and its Huang–Rhys factor counts the phonons in its relaxation. A barrier on the curves is the least classical energy at which the two states meet, with the carrier at its band's edge. Tunnelling or a crossing off the line can make a real activation energy far lower, and a repulsive centre's field adds to it. Marcus's is (released − λ)²/4λ, for the mean relaxation energy λ, where the two are within twofold. A capture is inverted if it releases more than the final charge's relaxation energy. Light's energies are vertical ones, between the level and that band's edge. They're given where they lie in the gap and both charges keep the carrier on the defect, and don't show that it glows. A width is at half height, for a Gaussian. It takes one vibration along the line for all those in the cell, and so is narrower than they would give wherever soft and stiff ones both take part. A cross-section is for direct capture by many phonons alone, into one final structure, and is the coefficient over √(3kT/m), with the density-of-states mass. It leaves out capture through excited or hydrogen-like states, other vibrations, Auger capture and light, so a real one can be far larger. The carrier is taken to be in its band, though many oxides trap holes by themselves. A host's atom between the sites, with an empty site beside it, has sometimes just swung aside by about 1 Å, with its bonds whole. A small v is a vacancy.", "notes_with_values_in_HSE06_unless_they_name_another_method": ["Some of these results are doubtful; see the notes after them."], "band_gap_eV": {"HSE06": 2.54, "DD-r²SCAN": 3.35, "HISS": 3.46, "r²SCAN": 1.26}, "level_above_valence_band_eV": {"HSE06": 1.08, "DD-r²SCAN": 1.61, "HISS": 1.64, "r²SCAN": 0.48}, "distance_between_the_minima_u½Å": {"HSE06": 2.44, "DD-r²SCAN": 2.59, "HISS": 2.64, "r²SCAN": 0.54}, "longest_move_of_an_atom_Å": {"HSE06": 0.18, "DD-r²SCAN": 0.2, "HISS": 0.21, "r²SCAN": 0.04}, "part_of_each_relaxation_energy_from_ions_beyond_the_cell_eV": 0.21, "states": [{"charge": -1, "net_spin_μB": 1, "structure_in_HSE06": "One Li lies on a 4-fold site of Zn, with 4 O at 1.92 to 2.04 Å. One Na lies on a 4-fold site of Zn, with 4 O at 2.15 to 2.28 Å. Those two atoms are 3.29 Å apart.", "relaxation_is_a_rough_one_from_an_extended_curve_in": "HSE06", "relaxation_energy_eV": {"HSE06": 0.67, "DD-r²SCAN": 0.83, "HISS": 0.97, "r²SCAN": 0.23}, "phonon_energy_meV": {"HSE06": 27, "DD-r²SCAN": 28, "HISS": 29, "r²SCAN": 24}, "Huang_Rhys_factor": {"HSE06": 20.0, "DD-r²SCAN": 25.0, "HISS": 29.0, "r²SCAN": 3.8}}, {"charge": -2, "net_spin_μB": 0, "structure_in_HSE06": "One Li lies on a 4-fold site of Zn, with 4 O at 1.88 to 2.00 Å. One Na lies on a 4-fold site of Zn, with 4 O at 2.15 to 2.21 Å. Those two atoms are 3.20 Å apart.", "relaxation_energy_eV": {"HSE06": 0.9, "DD-r²SCAN": 1.0, "HISS": 1.1, "r²SCAN": 0.24}, "phonon_energy_meV": {"HSE06": 33, "DD-r²SCAN": 33, "HISS": 35, "r²SCAN": 30}, "Huang_Rhys_factor": {"HSE06": 24.0, "DD-r²SCAN": 27.0, "HISS": 29.0, "r²SCAN": 4.0}}], "electron_capture": {"reaction": "Li_Zn–Na_Zn(-1) + e⁻ → Li_Zn–Na_Zn(-2)", "centre": "repulsive", "energy_released_eV": {"HSE06": 1.46, "DD-r²SCAN": 1.74, "HISS": 1.82, "r²SCAN": 0.78}, "barrier_on_the_curves_eV": {"HSE06": 0.07}, "Marcus's_barrier_eV": {"HSE06": 0.14, "DD-r²SCAN": 0.19, "HISS": 0.15, "r²SCAN": 0.32}, "emitted_light_eV": {"HSE06": 0.56, "DD-r²SCAN": 0.74, "HISS": 0.72, "r²SCAN": 0.54}, "its_width_at_0_K_eV": {"DD-r²SCAN": 0.47, "HISS": 0.49, "r²SCAN": 0.3}, "absorbed_light_that_frees_the_carrier_eV": {"DD-r²SCAN": 2.57, "HISS": 2.79, "r²SCAN": 1.01}, "doubts_on_the_cross_section": "The coupling along the line is very weak, as it is where symmetry forbids it, so other vibrations, or a band just past the edge, may carry the capture.", "direct_multiphonon_cross_section_at_300_K_cm²": {"HSE06": 3.4e-22, "DD-r²SCAN": 1.2e-22, "HISS": 1.4e-22, "r²SCAN": 2.7e-23}, "its_range_among_the_hybrids_in_decades": 0.5, "in_HSE06": {"coupling_eV_per_u½Å": 0.0006, "coupling_taken_at": "Li_Zn–Na_Zn(-1)", "Sommerfeld_factor_at_300_K": 0.017, "coefficient_at_300_K_cm³_per_s": 8e-15, "cross_section_cm²": {"150 K": 4e-23, "450 K": 9.8e-22}, "its_activation_energy_near_300_K_eV": 0.07}}, "hole_capture": {"reaction": "Li_Zn–Na_Zn(-2) + h⁺ → Li_Zn–Na_Zn(-1)", "centre": "attractive", "energy_released_eV": {"HSE06": 1.08, "DD-r²SCAN": 1.61, "HISS": 1.64, "r²SCAN": 0.48}, "barrier_rests_on_an_extended_curve_in": "HSE06, DD-r²SCAN, HISS and r²SCAN", "barrier_on_the_curves_eV": {"HSE06": 0.08, "r²SCAN": 0.07}, "Marcus's_barrier_eV": {"HSE06": 0.03, "DD-r²SCAN": 0.13, "HISS": 0.09, "r²SCAN": 0.06}, "emitted_light_eV": {"DD-r²SCAN": 0.78, "HISS": 0.67, "r²SCAN": 0.25}, "its_width_at_0_K_eV": {"DD-r²SCAN": 0.38, "HISS": 0.44}, "absorbed_light_that_frees_the_carrier_eV": {"HSE06": 1.99, "DD-r²SCAN": 2.61, "HISS": 2.74, "r²SCAN": 0.71}, "doubts_on_the_cross_section": "A value over 2.5e-14 cm² passes what s-wave scattering allows at 300 K, so it only shows that the capture is very fast.", "direct_multiphonon_cross_section_at_300_K_cm²": {"HSE06": 1.9e-13, "DD-r²SCAN": 2.1e-15, "HISS": 3.5e-14, "r²SCAN": 3.3e-14}, "its_range_among_the_hybrids_in_decades": 2.0, "in_HSE06": {"coupling_eV_per_u½Å": 0.043, "coupling_taken_at": "Li_Zn–Na_Zn(-1)", "Sommerfeld_factor_at_300_K": 30.0, "coefficient_at_300_K_cm³_per_s": 1.7e-06, "cross_section_cm²": {"150 K": 2.4e-13, "450 K": 1.8e-13}, "its_activation_energy_near_300_K_eV": 0.0}}, "agreement_between_methods": {"the_level_lies": {"in the gap's lower half": "HSE06, DD-r²SCAN, HISS and r²SCAN"}, "the_lower_barrier_on_the_curves_is": {"neither, within 0.05 eV or both too high": "HSE06 and HISS", "the electron's": "DD-r²SCAN", "the hole's": "r²SCAN"}, "the_electron's_capture_is": {"inverted": "HSE06, DD-r²SCAN, HISS and r²SCAN"}, "the_hole's_capture_is": {"inverted": "HSE06, DD-r²SCAN, HISS and r²SCAN"}, "range_of_λ_among_the_hybrids_as_percent_of_its_mean": 27}, "atoms_in_HSE06": {"orbital_that_takes_the_carrier": "By Löwdin's projections at x = 0.5 and one k-point, which can make like atoms differ, it has 70% on O4 (mostly p) and 5% on O3 (mostly p), and 3% on the half of the atoms that is furthest from the defect.", "bonds_and_near_distances_that_change_most_Å_from_-1_to_-2": ["O4–Li1 2.041 → 1.876", "O4–Na1 2.281 → 2.153", "Zn1–O4 2.004 → 1.878", "Zn2–O4 1.991 → 1.872", "O1–Li1 1.918 → 2.003", "O2–Li1 1.922 → 1.997"], "columns": "atom | place at x = 0, in Å from the defect's middle | move to x = 1, in Å | moments at x = 0 and 1, in μB | Bader charges likewise", "nearest_atoms": ["Li1 | -1.64 0.04 0.03 | 0.10 -0.12 -0.07 | 0.01 0.00 | 0.89 0.89", "Na1 | 1.64 -0.04 -0.03 | 0.01 -0.02 0.00 | 0.02 0.00 | 0.86 0.85", "O1 | -1.52 1.82 -0.66 | -0.01 0.00 0.00 | 0.00 0.00 | -1.35 -1.34", "O2 | -1.52 -0.06 1.95 | -0.01 -0.01 0.01 | 0.00 0.00 | -1.35 -1.34", "O3 | -3.12 -1.00 -0.66 | -0.08 0.00 0.00 | 0.05 0.00 | -1.32 -1.34", "O4 | -0.20 -1.15 -0.78 | 0.09 0.07 0.07 | 0.81 0.00 | -0.83 -1.38", "O5 | 1.70 2.00 -0.73 | 0.02 0.02 0.00 | 0.01 0.00 | -1.33 -1.33", "O6 | 1.70 -0.07 2.14 | 0.02 0.01 0.03 | 0.00 0.00 | -1.34 -1.34", "O7 | 3.43 -1.08 -0.72 | 0.05 -0.01 -0.01 | 0.01 0.00 | -1.33 -1.33", "Zn1 | 0.06 -1.00 -2.76 | 0.00 0.00 0.18 | 0.02 0.00 | 1.31 1.28", "Zn2 | 0.06 -2.97 -0.01 | -0.01 0.14 -0.04 | 0.02 0.00 | 1.31 1.28", "O8 | -1.55 -3.83 -0.68 | 0.00 -0.02 0.01 | 0.02 0.00 | -1.30 -1.31"]}, "curves_in_HSE06": {"columns": "x | Q in u½Å | the cell's energy in eV above its own minimum, of Li_Zn–Na_Zn(-1) | of Li_Zn–Na_Zn(-2). Brackets mark a point that the curve leaves out, as one charge's electrons are changing their state there or before it, and a dash one that wasn't obtained.", "points": ["-2.33 | -5.69 | 2.580 | (5.917)", "-1.68 | -4.09 | 1.385 | 4.176", "-1.08 | -2.64 | 0.592 | 2.705", "-0.53 | -1.28 | 0.142 | 1.538", "0.00 | 0.00 | 0.000 | 0.694", "0.25 | 0.61 | 0.032 | 0.399", "0.50 | 1.22 | 0.126 | 0.182", "0.75 | 1.83 | 0.267 | 0.047", "1.00 | 2.44 | (0.414) | 0.000", "1.44 | 3.50 | (0.658) | 0.150", "1.87 | 4.55 | – | 0.614", "2.29 | 5.58 | – | 1.414", "2.72 | 6.64 | – | 2.615"]}, "host_crystal": {"primitive_cell_Å": ["3.2354 0.0000 0.0000", "-1.6177 2.8020 0.0000", "0.0000 0.0000 5.2115"], "supercell_matrix": [[2, 4, -1], [1, -3, -1], [-4, -3, -1]], "nearest_image_Å": 12.4, "means_over_directions_in_r²SCAN": {"optical_permittivity": 4.36, "static_permittivity": 9.08, "mean_longitudinal_optical_phonon_meV": 70}, "masses_of_one_band_and_valley_in_HSE06": {"electron": {"density_of_states": 0.25, "harmonic_mean": 0.25}, "hole": {"density_of_states": 1.7, "harmonic_mean": 0.7}}}, "notes_on_the_results": {"notes_with_values_in_HSE06_unless_they_name_another_method": ["In the search for starts this pair at -2 lay above its separated parts at every Fermi level, so there it isn't bound, and would last only while they can't move.", "In r²SCAN the carrier's orbital reaches across much of the cell, so its values may depend on the cell's size."]}, "run_times": ["HSE06 relaxation and search for lower electronic states in our DFT code, 3 runs (140 atoms): 21 to 28 s each on one H100.", "HSE06 in our DFT code: both charges' relaxations, the points of both curves, and the searches for lower electronic states (140 atoms): 242 s on one H100.", "HSE06 relaxation of the perfect supercell, and band edges in the primitive cell, in our DFT code (140 atoms): 13 s on one H200.", "HSE06 electron–phonon couplings with the band edges in our DFT code (140 atoms): 123 s on one H100.", "DD-r²SCAN in our DFT code: both charges' relaxations, the points of both curves, and the searches for lower electronic states (140 atoms): 265 s on one H100.", "DD-r²SCAN relaxation of the perfect supercell, and band edges in the primitive cell, in our DFT code (140 atoms): 17 s on one H200.", "HISS in our DFT code: both charges' relaxations, the points of both curves, and the searches for lower electronic states (140 atoms): 270 s on one H100.", "HISS relaxation of the perfect supercell, and band edges in the primitive cell, in our DFT code (140 atoms): 26 s on one H200.", "r²SCAN in our DFT code: both charges' relaxations, the points of both curves, and the searches for lower electronic states (140 atoms): 714 s on 32 vCPUs (AMD EPYC 9755).", "r²SCAN relaxation of the perfect supercell, and band edges in the primitive cell, in our DFT code (140 atoms): 12 s on 32 vCPUs (AMD EPYC)."]}